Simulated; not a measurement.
{"formula": "La2PtCu", "space_group": "P2_1/m", "property": "orbital make-up of the electronic states", "method": {"name": "r²SCAN, with Löwdin's projections of the states", "program": "our DFT code", "known_error": "In our tests on 61 crystals, our DFT code and VASP agreed within 0.05 eV on a centre and 1 point on a share nine times in ten, but another choice of orbitals often changes a share by 10 to 60% of itself, and typically moves a centre by 0.1 eV, or by 0.3 for an early metal's d and 0.7 for a metal's p."}, "notes": ["Our DFT code projects the states on free atoms' orbitals, made orthogonal by Löwdin's method, and our own script averages over energy, so counts and shares are approximate.", "A shell's centre is the mean energy of the middle 80% of its filled states, over all its element's atoms, and its marks are the means around their 10% and 90% points. Its count includes its share of the bonds, so a formally empty shell has one too.", "Energies are from the Fermi level, and states are counted down to −12 eV, or −17 for La 5d. A shell may have gaps between its marks, so its centre is a mean and needn't be a level. Weight in a distant band can pull a mark far out, and the centre too.", "Densities of states are of both spins, and are converged to about 5%, except beside narrow peaks and in dips. Those at the Fermi level are averaged over about 0.1 eV, so beside a steep edge they take in its tail.", "The rest of the states lies in shells that aren't named, such as most elements' outer s, or in no orbital, as between the atoms. Most metals' empty p shells aren't projected on, so their neighbours' counts and shares take in part of that weight.", "The d shell of La is wide enough to take in part of the neighbours' states, so its weight in the filled states and at the Fermi level can be too high.", "The f shell of La is empty in the free atom, so its count is mixed in from other states, and its weight in the filled states and at the Fermi level depends much on the projection.", "These states are calculated without spin–orbit coupling, which would split Pt 5d."], "caution": "The crystal's structure or ground state is in some doubt; see the notes after the results.", "structure": {"cell": {"a": 5.942, "b": 4.548, "c": 7.94, "beta": 109.74}, "sites": [["La", "2e", 0.2278, 0.25, 0.4355], ["La", "2e", 0.2319, 0.25, 0.9298], ["Pt", "2e", 0.6599, 0.25, 0.2889], ["Cu", "2e", 0.6519, 0.25, 0.7882]], "relaxed_in": "r²SCAN", "starting_structure": "a calculated one from the Alexandria database"}, "values": {"filled_shells": {"La 5d": {"electrons_per_atom": 2.2, "centre_eV": -2.18, "lower_mark_eV": -4.5, "upper_mark_eV": -0.2}, "La 4f": {"electrons_per_atom": 0.2, "centre_eV": -2.13, "lower_mark_eV": -4.1, "upper_mark_eV": -0.2}, "Pt 5d": {"electrons_per_atom": 8.9, "centre_eV": -3.54, "lower_mark_eV": -4.2, "upper_mark_eV": -2.6}, "Cu 3d": {"electrons_per_atom": 9.7, "centre_eV": -3.14, "lower_mark_eV": -3.9, "upper_mark_eV": -2.7}}, "states_at_the_fermi_level_per_eV_per_atom": 0.94, "mean_states_per_eV_per_atom_in_ranges_from_the_fermi_level": {"−1.5 to 0 eV": 0.5, "−0.3 to 0 eV": 0.82, "0 to 0.3 eV": 0.83, "0 to 1.5 eV": 1.15}, "shares_at_the_fermi_level_percent": {"La 5d": 67, "La 4f": 6, "Pt 5d": 4, "Cu 3d": 2, "the rest": 21}, "states_at_the_fermi_level_per_eV_per_atom_of_its_element": {"La 5d": 1.25, "La 4f": 0.12, "Pt 5d": 0.15, "Cu 3d": 0.073}}, "ground_state": {"method": "r²SCAN", "program": "our DFT code", "energy_above_hull_meV_per_atom": 10, "magnetic_order": "none"}, "notes_on_the_results": {"notes": ["Within 1.5 eV of the Fermi level the density of states, per eV and atom and averaged over about 0.1 eV, is highest (1.78) at +1.35 eV. Within 1.5 eV of the Fermi level it is lowest (0.070) at the lower end of that range.", "The remaining notes are on the crystal's structure and ground state.", "Learned potentials relaxed some other structures of this formula and put them higher, and DFT didn't calculate them, so one may still be lower."]}, "run_times": {"this_property": ["Our DFT code, r²SCAN single point with density of states (8 atoms, 280 k-points, 1,620-point k-mesh for the density of states): 36 s on 16 vCPUs (AMD EPYC)."]}}